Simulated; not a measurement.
{"formula": "U3O6S2", "space_group": "Amm2", "property": "refractive index and optical absorption", "method": {"name": "r²SCAN+U by independent particles, moved to HSE06's gap, without excitons, local fields, phonons or spin–orbit coupling", "program": "dft", "known_error": "In our test on PbTe, whose gap spin–orbit coupling nearly closes, this method falsely made it a solar cell of 28% efficiency."}, "notes": ["In a magnet one shift for all transitions is crude, and those within an ion's own shell, which colour many such crystals, are missing. With uranium, spin–orbit coupling could lower the edge by anything from almost nothing to about 1.2 eV, and no value from this spectrum is corrected for that. If p, d or f levels of uranium form a band edge, spin–orbit coupling mixes them, which can brighten a weak or forbidden transition, though not one that parity forbids, and can shrink the spread between polarisations. r²SCAN+U misplaces the f levels of uranium, so the transitions from or to them are unreliable.", "Spin–orbit coupling, which is left out, splits a partly filled f shell, and may change the gap and this spectrum markedly.", "The onsets share the error of HSE06's gap. We have no test on such magnets, and in our tests on four magnetic dioxides of actinides HSE06 missed the measured gap by 0.3 eV on average.", "The remaining notes are on the crystal's structure and ground state.", "The ground state's moments on uranium are the spins alone, without the orbital moments that spin–orbit coupling brings. The real moments on uranium, and their order, may be quite different, or they may vanish.", "The ground state's two gaps alone don't show whether spin–orbit coupling has inverted the bands.", "In our tests on UO₂, CeO₂ and CeF₃, the gap in r²SCAN+U was about 1 to 3 eV too narrow (against the measured gaps in Chen and Kaltsoyannis, J. Phys. Chem. C 126, 11426, 2022; Lukens et al., Chemical Science, 2023; and Itoh et al., Journal of Luminescence, 2009).", "With spin–orbit coupling a gap in r²SCAN+U is usually too narrow, unless the bands are inverted, so it needn't be nearer the real one than the gap without.", "r²SCAN+U can choose the wrong magnetic order, or give one to a crystal that really has none."], "caution": "Some of these results are doubtful; see the notes after them.", "structure": {"cell": {"a": 4.122, "b": 12.303, "c": 7.616}, "sites": [["U", "2a", 0, 0, 0], ["U", "4d", 0, 0.1838, 0.3636], ["O", "2a", 0, 0, 0.291], ["O", "2b", 0.5, 0, 1.0027], ["O", "4d", 0, 0.1657, 0.0753], ["O", "4e", 0.5, 0.1829, 0.3643], ["S", "4d", 0, 0.1184, 0.705]], "relaxed_in": "r²SCAN+U (U = 1 eV on uranium)", "starting_structure": "a calculated one, made by putting other elements into a structure from the Materials Project or the Crystallography Open Database and relaxing it with the learned potential PET-OMat"}, "values": {"refractive_index_at_long_wavelengths": 2.82, "electronic_permittivity": 7.94, "refractive_index_at_589_nm": 3.52, "refractive_index_at_589_nm_by_polarisation": {"along a": 2.64, "along b": 3.91, "along c": 3.96}, "birefringence_at_long_wavelengths": 0.655, "birefringence_at_589_nm": 1.319, "abbe_number": null, "onset_of_direct_absorption_at_1_per_μm_eV": 1.51, "onset_above_band_gap_eV": 0.06, "onset_of_direct_absorption_at_10_per_μm_eV": 1.8, "direct_absorption_at_589_nm_per_μm": 26, "efficiency_of_an_ideal_solar_cell_0.5_μm_thick_by_direct_absorption_percent": 30.2}, "ground_state": {"method": "r²SCAN+U", "program": "dft", "energy_above_hull_meV_per_atom": 206, "magnetic_order": "antiferromagnetic"}, "notes_on_the_results": {"notes": ["Spin–orbit coupling takes much of r²SCAN+U's gap, so this spectrum, which lacks it, may be far from the real one.", "Every transition is moved up by 0.71 eV, which makes the least direct gap 1.48 eV, as in HSE06. The band gap in HSE06 is 1.45 eV, and without phonons nothing is absorbed between the two.", "The transition across r²SCAN+U's least direct gap is weak: its Kane energy 2|p|²/m is 0.24 eV, as a mean over polarisations (0.00 along a, 0.00 along b and 0.73 along c). No transition at that point up to 3.0 eV higher has a mean Kane energy of 1 eV.", "Some polarisation reaches 1 per μm at 1.48 eV, and at 2.01 eV all of them do, a spread of 0.53 eV. By axis, it is first reached at 2.01 eV along a, 1.53 eV along b and 1.48 eV along c.", "Up to 8 eV, the mean ε₂, smoothed by 0.1 eV, has peaks of 8.5 at 2.2 eV and 6.0 at 7.2 eV.", "Light of 589 nm lies above the direct gap, so the index there is the real part of a complex one, which we haven't tested and which can change fast with the wavelength. The mean index doesn't rise from 656 nm to 486, where it is 3.54 and 2.67, so it has no Abbe number.", "Sunlight (AM1.5G) offers 30.9 mA/cm² above the band gap of 1.45 eV, of which a film 500 nm thick on a mirror, with no reflection at its front, absorbs 28.5. With only the radiative loss of a perfect absorber with that gap, a film's efficiency would be 30.2%."]}, "run_times": {"this_property": ["HSE06 single point with band energies, 2 runs (22 atoms, 3×3×3 k-mesh, bands at 5 k-points, spin-polarised): 13 to 15 min each on 16 vCPUs (Intel Xeon).", "PBEsol+U single point, 2 runs (22 atoms, 8 k-points, spin-polarised): 65 s to 2.3 min each on 4 vCPUs (Intel Xeon).", "PBEsol+U search for the lowest filling of the orbitals (22 atoms, 8 k-points, spin-polarised, light settings): 16 min on 4 vCPUs (Intel Xeon).", "r²SCAN+U single point with independent-particle optics, 2 runs (22 atoms, 90 k-points, spin-polarised): 83 s (1 k-point for the optics, 102 empty bands) and 25 min (149 empty bands, k·p interpolation between the k-points) on 16 vCPUs (Intel Xeon).", "Together these used 15 vCPU-hours."]}}